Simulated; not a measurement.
{"material": "anatase TiO₂ with 1 In for Ti and 1 Sb for Ti in 8 formula units, in the lowest arrangement found, stress-free", "wanted": "its permittivity, soft modes and gap, as a capacitor's dielectric", "series": ["anatase TiO₂ with 1 M for Ti and 1 Sb for Ti in 8 formula units, in the lowest arrangement found, stress-free: M changes", "anatase TiO₂ with 1 In for Ti in 8 formula units, made neutral, in the lowest arrangement found, stress-free: what makes it neutral changes", "anatase TiO₂ with 1 In for Ti and 1 M for Ti in 8 formula units, in the lowest arrangement found, stress-free: M changes", "anatase TiO₂ with n times 1 In for Ti and 1 Sb for Ti, in the lowest arrangement found, stress-free: the share changes"], "method": "Plane-wave PAW DFT in VASP 6.6.1 (a patched build, r10), at 0 K and without spin, in a neutral periodic cell, Ti₆InSbO₁₆. It has a cutoff of 600 eV, mostly the GW potentials, a correction for Pulay stress, and 8 k-points, moved a quarter of a step off Γ. The learned potential PET-MAD relaxed all 3 distinct arrangements of the added and missing atoms. It then searched for distortions from 40 shaken starts, and PBEsol relaxed its lowest 2 minima and went on from the lowest. Each functional relaxed the atoms and the lattice itself, and went on downhill wherever a vibration at Γ was unstable, alone or with a strain, whose stiffness was taken from the learned potential. So only distortions with this cell's period were tried. Force constants are by central differences: along all 69 directions in PBEsol, and along the soft and polar ones (17 in r²SCAN+rVV10 and 20 in the LDA) in the others, with PBEsol's between the rest. Optical permittivities and Born charges are by perturbation theory, which VASP doesn't have for meta-GGAs. So each permittivity that is labelled r²SCAN+rVV10 has that functional's structure and forces, but PBEsol's optical part and Born charges on that structure. For fields of 1 MV/cm, the atoms are relaxed at fixed strain under the field's forces on their zero-field Born charges, with the symmetry that the field leaves. Gaps are on a finer mesh through Γ. A hybrid's is for the r²SCAN+rVV10 structure, as PBEsol's gap there plus the hybrid's change from it on a coarse mesh. The dielectric-dependent hybrid is PBE0 with its share of exact exchange set to 1 over PBEsol's mean optical permittivity there.", "definitions": "Permittivities are relative and at fixed strain, for one domain with classical ions at 0 K, and have no part from moving walls, hopping defects or carriers. a, b and c are the conventional axes of the ideal anatase structure, as this cell deforms them. Where it shears them, values along a, b and c are along the three perpendicular directions that lie nearest to them. A mean is a third of the trace. A numerical range is for every force constant being 0.1 eV/Å² stiffer or softer, and a permittivity is given as over a value where a direction that carries a dipole is too flat to resolve. The permittivity between two fields is the change in electric displacement over the change in field, each applied to the relaxed cell. An axis's soft mode is the lowest transverse vibration that gives at least a tenth of the ions' permittivity along it, or else the one that gives most. Where several give about a tenth, a slight change in the forces can change which that is. A negative frequency is an imaginary one. A polar distortion is one that allows a polarisation which the ions on their ideal sites wouldn't, and may be only a dopant's off-centring. Shifts are from the nearest ideal sites, less the anions' mean shift. Their polarisation has no part from the electrons, and includes that of the atoms that move around a dopant or vacancy, which isn't ferroelectricity. Space groups hold within 0.012 Å, and coordinations are Hoppe's effective ones. A cell's framework is the bonds of the cations on Ti's sites, up to 1.3 times each one's mean length. The cell counts as its phase while it keeps most of the ideal framework's bonds, gains few others, and keeps roughly its shape, so it may be tilted, distorted, or rebuilt around a dopant.", "known_errors": ["Against measurements, where the first method is judged by marks that were set beforehand. In these checks alone, a cell with any polar distortion counts as having a 1/ε of 0, since none of the measured crystals is ferroelectric.", "1/ε of rutile, anatase, SnO₂ and GeO₂ at room temperature, in r²SCAN+rVV10, PBEsol and the LDA: 7 values are off by a mean 27%, 31% and 21%, or with signs −23%, −31% and −19% (mark 20%). That misses.", "1/ε of rutile, titanates and BaZrO₃ under 50 K, in r²SCAN+rVV10, PBEsol and the LDA: 6 values are off by a mean 32%, 49% and 31%, or with signs −27%, −49% and −2.7% (mark 20%). That misses.", "1/ε between undoped oxides or their axes, in r²SCAN+rVV10, PBEsol and the LDA: 20 changes are off by 23%, 24% and 26% of their mean size (mark 50%); the sign is right in 20, 20 and 20 of 20 (mark 80%). That passes. Scored again afterwards, with each polar cell's own permittivity: 20 changes are off by 24%, 26% and 26% of their mean size; the sign is right in 20, 19 and 20 of 20.", "1/ε with doping or alloying, in rutile, perovskites and MgO, where Al in rutile has only a sign, in r²SCAN+rVV10, PBEsol and the LDA: 7 changes are off by 132%, 122% and 136% of their mean size (mark 50%); the sign is right in 8, 5 and 7 of 10 (mark 80%). That misses. Scored again afterwards, with each polar cell's own permittivity: 7 changes are off by 62%, 72% and 63% of their mean size; the sign is right in 8, 6 and 7 of 10.", "SrTiO₃'s permittivity between ±1 MV/cm at room temperature, from a fit that is probably extrapolated, and which of two directions in rutile a field lowers more, in r²SCAN+rVV10, PBEsol and the LDA: 1 value is off by 39%, 54% and 17%, or with signs 39%, 54% and 17% (mark 30%); the sign is right in 1, 1 and 1 of 1 (mark 100%). That misses.", "Undoped oxides' soft modes at room temperature, in r²SCAN+rVV10, PBEsol and the LDA: 11 values are off by a mean 17%, 27% and 15%, or with signs −14%, −27% and −9% (mark 15%). That misses.", "Undoped oxides' lattice constants at room temperature, in r²SCAN+rVV10, PBEsol and the LDA: 12 values are off by a mean 0.2%, 0.3% and 1.2%, or with signs −0.2%, −0.3% and −1.2% (mark 0.5%). That passes.", "Undoped oxides' optical permittivity, which for the first method is PBEsol's on its structure, in r²SCAN+rVV10, PBEsol and the LDA: 7 values are off by a mean 15%, 16% and 15%, or with signs 15%, 16% and 15% (mark 10%). That misses.", "Undoped oxides' gaps, mostly optical ones, in HSE06, the dielectric-dependent hybrid, r²SCAN+rVV10, PBEsol and the LDA: 18 values are off by a mean 8%, 6%, 29%, 42% and 40%, or with signs −2.6%, 3.0%, −29%, −42% and −40% (mark 10%); 11 changes are off by 38%, 20%, 38%, 48% and 43% of their mean size (mark 50%); the sign is right in 10, 11, 10, 9 and 10 of 11 (mark 80%). That passes.", "A ferroelectric cell's permittivity is that of one frozen domain. So a dopant or strain that makes it more polar can lower it here, and yet raise it at room temperature, by bringing the Curie point nearer. No such permittivity has a check against measurements.", "A finer k-mesh moved a soft mode's force constant by up to 0.1 eV/Å² in rutile, anatase and SrTiO₃, which is about 3% of a permittivity of 100, and 30% of one of 1,000. Equivalent axes can differ by as much. Four cases were repeated whole on finer meshes, which moved their gaps by under 1%.", "In the first 63 repeats in Quantum ESPRESSO, with other potentials, PBEsol's 1/ε differed by a median 3%. Soft crystals differed more: KTaO₃'s permittivity was about 330 here and 2,500 there, and BaO's 109 and 75.", "A doped cell is one arrangement, and not an average over them. So the arrangement, and the cell's shape, can decide the sign of a change, and of a trend with the share.", "The learned potential slightly favours polar forms. Of the first 135 cells that were searched again from another seed, two ended lower, by 1 and 4 meV per formula unit. "], "doubts": ["Some of these results are doubtful; see the notes after them."], "static_permittivity_along_a_b_c": {"r²SCAN+rVV10": [56.1, 65.5, 23.5], "PBEsol": [44.9, 83.6, 23.9], "LDA": [149, 51.0, 21.8]}, "mean_static_permittivity": {"r²SCAN+rVV10": 48.4, "PBEsol": 50.8, "LDA": 73.8}, "principal_static_permittivities": {"r²SCAN+rVV10": [21.2, 56.8, 67.0], "PBEsol": [21.5, 46.3, 84.6], "LDA": [20.6, 51.1, 150]}, "optical_permittivity_along_a_b_c": {"PBEsol on the r²SCAN+rVV10 structure": [5.97, 5.85, 5.58], "PBEsol": [5.94, 5.82, 5.59], "LDA": [6.04, 5.84, 5.59]}, "along b (the most polarisable axis in PBEsol)": {"static_permittivity's_numerical_range": {"r²SCAN+rVV10": [61.3, 71.8], "PBEsol": [75.5, 97.9], "LDA": [48.6, 54.8]}, "permittivity_between_fields_of_±1_MV_per_cm": {"r²SCAN+rVV10": 58.1, "PBEsol": 67.2, "LDA": 48.3}, "polarisation_gained_in_each_field_uC_per_cm2": {"r²SCAN+rVV10": [4.63, 5.48], "PBEsol": [4.92, 6.79], "LDA": [4.07, 4.31]}, "energy_stored_in_each_field_J_per_cm3": {"r²SCAN+rVV10": [2.14, 2.58], "PBEsol": [2.18, 2.9], "LDA": [1.95, 2.11]}}, "soft_mode_along_a_b_c_per_cm": {"r²SCAN+rVV10": [61, 51, 346], "PBEsol": [122, 46, 333], "LDA": [43, 50, 292]}, "its_share_of_the_ions'_permittivity": {"r²SCAN+rVV10": [0.12, 0.28, 0.18], "PBEsol": [0.19, 0.38, 0.16], "LDA": [0.62, 0.19, 0.15]}, "the_cell's_lowest_and_highest_optical_vibration_per_cm": {"PBEsol": [46, 812]}, "gap_eV": {"r²SCAN+rVV10": 2.65, "PBEsol": 2.26, "LDA": 2.2, "HSE06": 3.8, "dielectric-dependent hybrid": 3.82}, "dielectric-dependent_hybrid's_share_of_exact_exchange": 0.172, "space_group": {"r²SCAN+rVV10": "P1, with a polar distortion", "PBEsol": "P1, with a polar distortion", "LDA": "P1, with a polar distortion"}, "a_b_c_A": {"r²SCAN+rVV10": [3.813, 3.826, 9.832], "PBEsol": [3.81, 3.829, 9.879], "LDA": [3.774, 3.797, 9.805]}, "angles_deg": {"r²SCAN+rVV10": [90.1, 89.9, 90.0], "PBEsol": [90.1, 89.9, 90.0], "LDA": [90.1, 89.9, 90.0]}, "volume_per_formula_unit_A3": {"r²SCAN+rVV10": 35.86, "PBEsol": 36.02, "LDA": 35.13}, "mean_polar_shift_of_Ti_along_a_b_c_A": {"r²SCAN+rVV10": [0.018, 0.007, 0.004], "PBEsol": [0.024, 0.01, 0.008], "LDA": [0.009, 0.006, 0.007]}, "polarisation_of_the_ions'_shifts_by_formal_charges_uC_per_cm2": {"r²SCAN+rVV10": 3.0, "PBEsol": 3.9, "LDA": 2.4}, "what_explains_them_in_r²SCAN+rVV10": {"by_element": {"Ti": {"mean_bond_A": 1.948, "shortest_bond_A": 1.868, "coordination": 5.8, "largest_shift_A": 0.1, "mean_PBEsol_born_charge_along_a_b_c_e": [6.09, 6.0, 5.3]}, "In": {"mean_bond_A": 2.115, "shortest_bond_A": 2.069, "coordination": 5.9, "largest_shift_A": 0.04, "mean_PBEsol_born_charge_along_a_b_c_e": [3.77, 3.68, 3.85]}, "Sb": {"mean_bond_A": 1.974, "shortest_bond_A": 1.958, "coordination": 6.0, "largest_shift_A": 0.06, "mean_PBEsol_born_charge_along_a_b_c_e": [5.63, 5.95, 5.3]}, "O": {"largest_shift_A": 0.2, "mean_PBEsol_born_charge_along_a_b_c_e": [-2.87, -2.85, -2.56]}}, "framework's_bonds": {"ideal": 48, "lost": 0, "new": 0}, "valence_edge": {"over_the_mean_potential_at_the_oxygen_cores_eV": 122.31, "elements'_shares": {"O": 0.95}}, "conduction_edge": {"over_the_mean_potential_at_the_oxygen_cores_eV": 124.96, "elements'_shares": {"Ti": 0.98}}}, "changes": {"from": "anatase TiO₂, stress-free", "1000 over the mean static permittivity": {"r²SCAN+rVV10": -0.3, "PBEsol": 0.4, "LDA": -8.9, "methods_agree_on_the_sign": "too close to tell"}, "the permittivity between fields of ±1 MV/cm along the most polarisable axis": {"r²SCAN+rVV10": 0.8, "PBEsol": 4.6, "LDA": -4.8, "methods_agree_on_the_sign": "no"}, "the gap, in eV": {"r²SCAN+rVV10": 0.1, "PBEsol": 0.12, "LDA": 0.09, "HSE06": 0.11, "dielectric-dependent hybrid": 0.32, "methods_agree_on_the_sign": "yes"}}, "wholly_in_r²SCAN+rVV10": {"no_result": "The runs in finite fields, for r²SCAN+rVV10's own optical permittivity and Born charges, hadn't converged, since those charges were far from adding up to zero."}, "r²SCAN+rVV10_structure": {"cell_A": [[3.812, 3.826, 0.002], [3.813, -3.827, 0.006], [-0.011, 0.005, -9.832]], "fractional_positions": {"Ti": "0.0031 0.4972 0.5065; 0.2429 0.2548 0.2456; 0.0053 0.0006 0.9924; 0.2595 0.7563 0.7563; 0.7604 0.2576 0.7555; 0.4947 0.4888 0.9926", "In": "0.4963 0.0033 0.5032", "Sb": "0.7472 0.7508 0.2438", "O": "0.0000 0.4990 0.2825; 0.0046 0.4960 0.7161; 0.9994 0.9976 0.7982; 0.4957 0.0028 0.2797; 0.2496 0.2472 0.0400; 0.2338 0.2651 0.4420; 0.4994 0.9997 0.7255; 0.0004 0.0028 0.2006; 0.2364 0.7384 0.5580; 0.2482 0.7463 0.9594; 0.5034 0.5001 0.7981; 0.7611 0.2627 0.5581; 0.7491 0.7484 0.0411; 0.7617 0.7366 0.4448; 0.7524 0.2507 0.9597; 0.4953 0.4973 0.2003"}}, "notes_on_the_results": {"doubts": ["In r²SCAN+rVV10, PBEsol and the LDA the cell is polar, so its permittivity may be a frozen ferroelectric's, and far from that at room temperature."]}, "run_times": ["a search with the learned potential PET-MAD (24 atoms): 131 s on 16 vCPUs (AMD EPYC).", "PBEsol relaxation in VASP, 3 runs (24 atoms): 146 to 261 s each on 16 vCPUs (AMD EPYC, Intel Xeon).", "PBEsol forces on displaced atoms in VASP, 6 runs (24 atoms): 803 to 1,791 s each on 16 vCPUs (AMD EPYC, Intel Xeon).", "r²SCAN+rVV10 relaxation in VASP (24 atoms): 1,238 s on 16 vCPUs (Intel Xeon).", "PBEsol permittivity and Born charges by perturbation theory in VASP, 2 runs (24 atoms): 1,078 to 1,218 s each on 16 vCPUs (AMD EPYC).", "r²SCAN+rVV10 forces on displaced atoms in VASP, 5 runs (24 atoms): 893 to 1,222 s each on 16 vCPUs (AMD EPYC, Intel Xeon).", "r²SCAN+rVV10 relaxation under constant forces in VASP, 2 runs (24 atoms): 927 to 1,077 s each on 16 vCPUs (AMD EPYC, Intel Xeon).", "r²SCAN+rVV10 levels on a fine mesh in VASP (24 atoms): 575 s on 16 vCPUs (AMD EPYC).", "PBEsol relaxation under constant forces in VASP, 2 runs (24 atoms): 246 to 303 s each on 16 vCPUs (AMD EPYC).", "PBEsol levels on a fine mesh in VASP, 2 runs (24 atoms): 230 to 335 s each on 16 vCPUs (AMD EPYC, Intel Xeon).", "LDA relaxation in VASP (24 atoms): 366 s on 16 vCPUs (AMD EPYC).", "LDA forces on displaced atoms in VASP, 3 runs (24 atoms): 428 to 747 s each on 16 vCPUs (AMD EPYC).", "LDA permittivity and Born charges by perturbation theory in VASP (24 atoms): 896 s on 16 vCPUs (AMD EPYC).", "LDA relaxation under constant forces in VASP, 2 runs (24 atoms): 200 to 203 s each on 16 vCPUs (AMD EPYC).", "LDA levels on a fine mesh in VASP (24 atoms): 207 s on 16 vCPUs (Intel Xeon).", "HSE06 single point in VASP (24 atoms): 838 s on 32 vCPUs (AMD EPYC).", "dielectric-dependent hybrid single point in VASP (24 atoms): 669 s on 32 vCPUs (AMD EPYC).", "r²SCAN+rVV10 permittivity and Born charges in finite fields in VASP (24 atoms): 2,981 s on 32 vCPUs (AMD EPYC)."]}